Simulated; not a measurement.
{"material": "amorphous Si₀.₆Al₀.₄O₁.₈ on monolayer MoSe₂", "family": "amorphous insulators on monolayer channels", "design": {"channel": "MoSe2", "host": "Si", "guest": "Al", "share": 0.4, "nitrogen": 0}, "what": "one periodic stack of amorphous Si₀.₆Al₀.₄O₁.₈ and monolayer MoSe₂, with two interfaces", "formula": "Al20Mo12H8O94Se24Si30", "method": "A stack is periodic, with one perfect trigonal prismatic sheet of 12 formula units between the two faces of a film of the insulator. The film was melted and quenched alone by the learned potential PET-MAD, with every mass set to 25 u, and four hydrogens on each face, which extra anions balance (two H₂O in an oxide). Restraints kept it within 21 Å, the anions apart, and each hydrogen on an anion near its face. That potential, with D3's dispersion, laid the sheet on the film and set the stack's height. Then r²SCAN+rVV10 relaxed its atoms for up to about eight steps at Γ, and r²SCAN at one other k-point lined up the sheet and the film's middle by the potentials at their atoms. The insulator's edges are medians over 6 cells of the glass alone, which PET-MAD quenched and r²SCAN relaxed. They are from PBE0 with 1/ε∞ of exact exchange, in one snapshot of PET-MAD's zero-point and 300 K vibrations. The sheet is cut from the 2H crystal, as r²SCAN+rVV10 relaxes that. Its edges are the free sheet's in HSE06, each moved as spin–orbit coupling moves r²SCAN's. The code is our DFT code, but for the crystal, the spin–orbit shifts and the glass's ε∞, which are VASP's.", "check_against_measurements": {"summary": "This method failed its check, against 20 barriers for holes by photoemission on MoS₂ and WS₂ of one or more layers. A change of insulator was 1.31 eV off (root mean square), where 0.5 was allowed and predicting no change gives 1.28. The values were 1.0 eV off, and the worst, one each of TiO₂ and ZnO, 2.5 eV. Three changes of channel on silica were 0.95 eV off, against 0.57. Six conduction edges by internal photoemission were from 0.4 eV too low to 1.4 eV too high. These figures are from before hydrogen was tethered to the anions in the melt. The channel's gap, which the barrier for electrons subtracts, is unchecked, as are the density, the permittivity and the bonds.", "properties": {}}, "caveats": ["The barriers rest on the dipoles of the film's faces, which the potential and the assumed amount of hydrogen set, and the standard errors leave that out. The potential feels no long-range field, and nothing keeps a film unpolarised. So a stack's barriers are for the film's middle, between faces whose own can differ by 2 eV. An insulator that is grown on a sheet may meet it quite differently, and its screening of the sheet's gap isn't included.", "A stack has a gap if r²SCAN gives it over 0.3 eV at its one k-point. The others are averaged in, and the mean is unsound if they are the majority.", "By our own rule, a cell is partly crystallised if its cations' strongest Bragg peak is over half a perfect crystal's. Glassy ones have 0.15 to 0.4 of it, and some lie between.", "The hybrid's gaps of these glasses can miss those of real films by about 2 eV either way. Silica's is 9.9 eV against a measured 8.9 (Afanas'ev and Stesmans, 2000).", "The quick quench leaves defects in some films, such as molecules of water, or silicon with under four anions."], "this_stack": {"electron_barrier_ev": 3.277, "hole_barrier_ev": 3.632, "r2scan_gap_at_one_k_point_ev": 1.973}, "mean_of_all_stacks": {"electron_barrier_ev": 2.117, "hole_barrier_ev": 4.793, "percent_with_a_gap": 100.0}, "partly_crystallised": false, "strongest_bragg_peak_of_the_cations": 0.213, "closest_pair_across_without_hydrogen": {"atoms": "Se–O", "angstrom": 2.93}, "hydrogens_on_no_anion": 0, "oxygens_with_two_or_more_hydrogens": 1, "silicons_with_under_four_anions": 0, "quench_ps": 13.8, "structure_from_learned_potential": {"lattice_angstrom": [[11.46, 0.0, 0.0], [-5.73, 9.924, 0.0], [0.0, 0.0, 27.943]], "sites_fractional": [["Mo", 0.1744, 0.6629, 0.0522], ["Se", 0.8402, 0.3298, 0.9921], ["Se", 0.8437, 0.33, 0.1099], ["Mo", 0.3413, 0.9962, 0.0528], ["Se", 0.0083, 0.6639, 0.9932], ["Se", 0.0081, 0.6621, 0.1121], ["Mo", 0.1751, 0.1616, 0.0524], ["Se", 0.8409, 0.8273, 0.9938], ["Se", 0.8414, 0.8297, 0.1124], ["Mo", 0.3404, 0.496, 0.0524], ["Se", 0.0057, 0.1599, 0.9936], ["Se", 0.008, 0.1636, 0.1099], ["Mo", 0.5085, 0.8296, 0.0535], ["Se", 0.176, 0.498, 0.9923], ["Se", 0.1726, 0.4952, 0.1104], ["Mo", 0.509, 0.3289, 0.0528], ["Se", 0.1743, 0.9942, 0.9937], ["Se", 0.175, 0.9967, 0.1125], ["Mo", 0.6753, 0.6619, 0.0534], ["Se", 0.3434, 0.3298, 0.9938], ["Se", 0.3406, 0.3291, 0.1116], ["Mo", 0.8391, 0.9937, 0.0525], ["Se", 0.5098, 0.6633, 0.9944], ["Se", 0.5065, 0.661, 0.1122], ["Mo", 0.6749, 0.1624, 0.0522], ["Se", 0.3428, 0.8299, 0.9938], ["Se", 0.3405, 0.8289, 0.1122], ["Mo", 0.8422, 0.4967, 0.0521], ["Se", 0.508, 0.1624, 0.9934], ["Se", 0.5087, 0.1624, 0.1117], ["Mo", 0.0082, 0.8292, 0.0532], ["Se", 0.6748, 0.4963, 0.9933], ["Se", 0.6754, 0.4945, 0.1122], ["Mo", 0.0085, 0.3309, 0.0507], ["Se", 0.6733, 0.9943, 0.9932], ["Se", 0.6751, 0.9974, 0.1123], ["O", 0.3615, 0.7379, 0.2792], ["O", 0.0736, 0.8021, 0.3635], ["Al", 0.8049, 0.6445, 0.4777], ["O", 0.8254, 0.9458, 0.8024], ["Si", 0.893, 0.3289, 0.7644], ["O", 0.197, 0.81, 0.687], ["O", 0.4191, 0.3549, 0.6488], ["O", 0.4227, 0.5061, 0.4425], ["O", 0.0407, 0.0065, 0.3394], ["O", 0.5859, 0.9958, 0.2465], ["O", 0.3764, 0.8315, 0.7537], ["Al", 0.1282, 0.9928, 0.5736], ["O", 0.1809, 0.4044, 0.8665], ["O", 0.0215, 0.8139, 0.2728], ["O", 0.9936, 0.1897, 0.3982], ["Si", 0.7919, 0.613, 0.6903], ["Si", 0.5688, 0.6105, 0.5501], ["O", 0.3073, 0.231, 0.2925], ["Si", 0.1439, 0.4548, 0.6942], ["O", 0.9048, 0.334, 0.4608], ["Si", 0.6938, 0.8048, 0.8001], ["O", 0.1108, 0.6852, 0.77], ["O", 0.8094, 0.6784, 0.4146], ["O", 0.367, 0.2804, 0.4891], ["Al", 0.3606, 0.2395, 0.7746], ["O", 0.2436, 0.3912, 0.6965], ["O", 0.5665, 0.8075, 0.8289], ["Al", 0.6327, 0.3133, 0.7773], ["O", 0.9917, 0.1877, 0.2219], ["Al", 0.0739, 0.3577, 0.2396], ["Al", 0.7298, 0.7243, 0.3703], ["O", 0.6779, 0.4683, 0.6691], ["O", 0.1901, 0.9876, 0.5143], ["O", 0.7299, 0.2255, 0.5532], ["O", 0.7035, 0.2482, 0.1972], ["Al", 0.3483, 0.148, 0.5222], ["Si", 0.1824, 0.2711, 0.8486], ["Si", 0.2918, 0.3586, 0.3078], ["O", 0.4518, 0.3966, 0.7428], ["Si", 0.0685, 0.8142, 0.6643], ["O", 0.5625, 0.6174, 0.368], ["O", 0.6037, 0.7728, 0.7484], ["O", 0.9778, 0.0864, 0.7313], ["O", 0.804, 0.6031, 0.7476], ["O", 0.0115, 0.7734, 0.4661], ["Si", 0.87, 0.4031, 0.2951], ["O", 0.9357, 0.37, 0.3402], ["O", 0.5566, 0.7356, 0.5761], ["Si", 0.9098, 0.0854, 0.561], ["Al", 0.3294, 0.9847, 0.3773], ["O", 0.7165, 0.6872, 0.8186], ["O", 0.3772, 0.6584, 0.8906], ["Si", 0.0336, 0.5991, 0.8166], ["Si", 0.1178, 0.9384, 0.4621], ["O", 0.8489, 0.1793, 0.7847], ["O", 0.9982, 0.0162, 0.5587], ["O", 0.9276, 0.6483, 0.832], ["Si", 0.8695, 0.6782, 0.2771], ["O", 0.5213, 0.7363, 0.2229], ["Al", 0.3986, 0.7571, 0.3432], ["O", 0.581, 0.8458, 0.3169], ["Si", 0.5799, 0.142, 0.5726], ["Si", 0.4019, 0.4376, 0.6964], ["O", 0.2524, 0.9893, 0.3169], ["Al", 0.9748, 0.6958, 0.407], ["O", 0.7068, 0.2754, 0.2979], ["O", 0.1015, 0.8653, 0.611], ["O", 0.0797, 0.4455, 0.643], ["O", 0.1813, 0.3501, 0.4773], ["O", 0.0236, 0.4205, 0.5518], ["Si", 0.4125, 0.5305, 0.387], ["O", 0.5677, 0.2562, 0.6093], ["O", 0.5988, 0.5137, 0.5876], ["O", 0.9164, 0.1633, 0.5097], ["O", 0.1449, 0.6174, 0.8571], ["O", 0.7991, 0.6458, 0.2244], ["O", 0.3892, 0.4896, 0.278], ["Si", 0.0983, 0.0663, 0.7073], ["O", 0.2464, 0.9887, 0.4273], ["Al", 0.9897, 0.2557, 0.3409], ["O", 0.4816, 0.5965, 0.6833], ["O", 0.7884, 0.9034, 0.3815], ["O", 0.4195, 0.5097, 0.5302], ["Al", 0.6136, 0.161, 0.2467], ["O", 0.4552, 0.1419, 0.2545], ["Si", 0.6156, 0.7411, 0.6879], ["Si", 0.7826, 0.5928, 0.805], ["Si", 0.3403, 0.4053, 0.4858], ["O", 0.3854, 0.877, 0.3724], ["O", 0.317, 0.2904, 0.8281], ["Si", 0.0717, 0.3622, 0.5948], ["O", 0.7596, 0.3197, 0.7432], ["Si", 0.6155, 0.8897, 0.5981], ["O", 0.2365, 0.6099, 0.7098], ["Al", 0.4423, 0.7421, 0.778], ["O", 0.6171, 0.8579, 0.6566], ["O", 0.8762, 0.5469, 0.2961], ["O", 0.219, 0.1257, 0.7447], ["Al", 0.0182, 0.2594, 0.4583], ["Si", 0.8435, 0.4264, 0.436], ["O", 0.6811, 0.4406, 0.8187], ["O", 0.8654, 0.1014, 0.311], ["Si", 0.0836, 0.9009, 0.3213], ["O", 0.2813, 0.1517, 0.5798], ["Al", 0.6453, 0.2167, 0.3604], ["O", 0.4622, 0.1543, 0.3512], ["O", 0.1373, 0.1335, 0.6557], ["O", 0.9421, 0.392, 0.2474], ["O", 0.045, 0.1636, 0.8241], ["O", 0.4755, 0.1868, 0.7817], ["O", 0.7459, 0.7262, 0.6823], ["Al", 0.7178, 0.9834, 0.3465], ["Al", 0.9649, 0.0186, 0.3919], ["O", 0.034, 0.9047, 0.7001], ["O", 0.949, 0.4382, 0.8079], ["O", 0.8054, 0.4925, 0.4814], ["O", 0.0206, 0.3718, 0.7304], ["O", 0.9352, 0.6628, 0.6658], ["O", 0.5535, 0.993, 0.595], ["Si", 0.2528, 0.5643, 0.8535], ["O", 0.7134, 0.3394, 0.4033], ["O", 0.3331, 0.6078, 0.3726], ["O", 0.3244, 0.3783, 0.364], ["Si", 0.9291, 0.0978, 0.7834], ["O", 0.1307, 0.3213, 0.2995], ["Al", 0.8775, 0.3027, 0.524], ["Si", 0.5236, 0.8427, 0.2614], ["O", 0.2128, 0.4927, 0.2149], ["Si", 0.2295, 0.7395, 0.7299], ["O", 0.2112, 0.3616, 0.5912], ["Al", 0.3616, 0.5976, 0.243], ["O", 0.3275, 0.5906, 0.803], ["O", 0.0276, 0.0033, 0.446], ["O", 0.7957, 0.7207, 0.3155], ["O", 0.4716, 0.1087, 0.5315], ["O", 0.6746, 0.0886, 0.3724], ["O", 0.7592, 0.9705, 0.5731], ["Si", 0.5744, 0.3952, 0.6244], ["O", 0.9672, 0.5454, 0.4079], ["Si", 0.3763, 0.1414, 0.3005], ["O", 0.9531, 0.203, 0.601], ["O", 0.1674, 0.1837, 0.9023], ["O", 0.6947, 0.6671, 0.5131], ["Al", 0.2534, 0.2539, 0.618], ["H", 0.8973, 0.0942, 0.2791], ["H", 0.7222, 0.6585, 0.2225], ["H", 0.795, 0.3165, 0.205], ["H", 0.9187, 0.1603, 0.1997], ["H", 0.3565, 0.6875, 0.9203], ["H", 0.5208, 0.7591, 0.859], ["H", 0.2497, 0.2234, 0.9223], ["H", 0.093, 0.1668, 0.9251]]}, "structure_after_r2scan": {"lattice_angstrom": [[11.46, 0.0, 0.0], [-5.73, 9.924, 0.0], [0.0, 0.0, 27.943]], "sites_fractional": [["Mo", 0.1816, 0.6073, 0.0543], ["Se", 0.848, 0.2755, 0.9943], ["Se", 0.8522, 0.2747, 0.1128], ["Mo", 0.3492, 0.9424, 0.0542], ["Se", 0.0156, 0.6085, 0.9949], ["Se", 0.0162, 0.6085, 0.1143], ["Mo", 0.1831, 0.1073, 0.0537], ["Se", 0.8484, 0.7727, 0.9947], ["Se", 0.8492, 0.7756, 0.1138], ["Mo", 0.3492, 0.4425, 0.054], ["Se", 0.0137, 0.1057, 0.9949], ["Se", 0.0155, 0.1076, 0.1121], ["Mo", 0.5161, 0.7747, 0.0549], ["Se", 0.184, 0.4436, 0.9938], ["Se", 0.1809, 0.4395, 0.1129], ["Mo", 0.5184, 0.2752, 0.0547], ["Se", 0.1825, 0.9406, 0.9945], ["Se", 0.183, 0.9425, 0.114], ["Mo", 0.6826, 0.6075, 0.0546], ["Se", 0.3526, 0.2763, 0.9957], ["Se", 0.3492, 0.2749, 0.1136], ["Mo", 0.8468, 0.9392, 0.0536], ["Se", 0.5171, 0.6091, 0.9951], ["Se", 0.5153, 0.6074, 0.1143], ["Mo", 0.6826, 0.1078, 0.0543], ["Se", 0.3492, 0.7749, 0.9957], ["Se", 0.3483, 0.7745, 0.1141], ["Mo", 0.8496, 0.4421, 0.0545], ["Se", 0.5168, 0.1086, 0.9949], ["Se", 0.5161, 0.1075, 0.1141], ["Mo", 0.0162, 0.7753, 0.0544], ["Se", 0.6837, 0.4419, 0.995], ["Se", 0.6834, 0.4419, 0.1145], ["Mo", 0.0168, 0.2758, 0.0526], ["Se", 0.6803, 0.9402, 0.9947], ["Se", 0.6829, 0.9415, 0.1142], ["O", 0.3563, 0.7577, 0.2793], ["O", 0.0677, 0.8164, 0.3636], ["Al", 0.8012, 0.6582, 0.4775], ["O", 0.8275, 0.9573, 0.8028], ["Si", 0.9009, 0.3424, 0.7668], ["O", 0.1993, 0.8259, 0.6867], ["O", 0.4191, 0.369, 0.6478], ["O", 0.415, 0.5224, 0.4427], ["O", 0.031, 0.0178, 0.3384], ["O", 0.5836, 0.0133, 0.2467], ["O", 0.3787, 0.8423, 0.752], ["Al", 0.1263, 0.009, 0.5734], ["O", 0.1829, 0.4159, 0.8634], ["O", 0.0143, 0.8253, 0.2727], ["O", 0.9894, 0.2022, 0.3974], ["Si", 0.7941, 0.6251, 0.689], ["Si", 0.5644, 0.6215, 0.5498], ["O", 0.3028, 0.2472, 0.2924], ["Si", 0.1436, 0.4655, 0.6942], ["O", 0.9017, 0.3476, 0.4604], ["Si", 0.6968, 0.816, 0.7991], ["O", 0.1126, 0.6928, 0.7682], ["O", 0.8041, 0.6913, 0.4145], ["O", 0.3641, 0.2935, 0.4869], ["Al", 0.3672, 0.2567, 0.7726], ["O", 0.2455, 0.4045, 0.6944], ["O", 0.5682, 0.8157, 0.8278], ["Al", 0.6402, 0.3259, 0.7759], ["O", 0.0076, 0.2128, 0.2147], ["Al", 0.0706, 0.3743, 0.2383], ["Al", 0.7238, 0.7373, 0.3703], ["O", 0.6789, 0.4804, 0.6679], ["O", 0.1851, 0.0026, 0.514], ["O", 0.7231, 0.234, 0.5513], ["O", 0.6921, 0.2654, 0.1962], ["Al", 0.3441, 0.1618, 0.5209], ["Si", 0.1886, 0.2828, 0.8485], ["Si", 0.2854, 0.3742, 0.3073], ["O", 0.4551, 0.4149, 0.7416], ["Si", 0.0708, 0.8295, 0.6641], ["O", 0.5563, 0.6323, 0.3684], ["O", 0.6092, 0.7877, 0.7469], ["O", 0.9814, 0.1005, 0.7324], ["O", 0.8074, 0.6141, 0.7461], ["O", 0.0057, 0.7864, 0.4663], ["Si", 0.8634, 0.4135, 0.2952], ["O", 0.9298, 0.3823, 0.3405], ["O", 0.5505, 0.7447, 0.5763], ["Si", 0.9035, 0.0945, 0.5595], ["Al", 0.3234, 0.0001, 0.377], ["O", 0.7201, 0.6984, 0.8169], ["O", 0.3841, 0.6651, 0.8889], ["Si", 0.0389, 0.6129, 0.8164], ["Si", 0.1121, 0.9514, 0.462], ["O", 0.8571, 0.194, 0.7881], ["O", 0.9915, 0.0247, 0.5588], ["O", 0.9334, 0.664, 0.8306], ["Si", 0.8631, 0.6884, 0.2775], ["O", 0.515, 0.7524, 0.223], ["Al", 0.3923, 0.7731, 0.3431], ["O", 0.575, 0.8608, 0.317], ["Si", 0.5744, 0.1518, 0.5718], ["Si", 0.4041, 0.4534, 0.6951], ["O", 0.2455, 0.0049, 0.3171], ["Al", 0.9697, 0.7091, 0.4068], ["O", 0.6996, 0.2888, 0.2983], ["O", 0.1039, 0.8832, 0.6109], ["O", 0.064, 0.4442, 0.6455], ["O", 0.1758, 0.3616, 0.4775], ["O", 0.014, 0.43, 0.5535], ["Si", 0.4058, 0.5462, 0.387], ["O", 0.5648, 0.2675, 0.6087], ["O", 0.598, 0.5265, 0.5871], ["O", 0.9135, 0.176, 0.5088], ["O", 0.1536, 0.6338, 0.8558], ["O", 0.7897, 0.6513, 0.2253], ["O", 0.3805, 0.5055, 0.2773], ["Si", 0.1007, 0.0809, 0.707], ["O", 0.2409, 0.0036, 0.4272], ["Al", 0.9835, 0.2681, 0.3402], ["O", 0.4836, 0.6124, 0.6819], ["O", 0.7821, 0.9163, 0.3815], ["O", 0.415, 0.5179, 0.5307], ["Al", 0.6079, 0.1771, 0.2465], ["O", 0.4484, 0.1545, 0.2546], ["Si", 0.6193, 0.7555, 0.6864], ["Si", 0.7879, 0.6054, 0.8036], ["Si", 0.3353, 0.4176, 0.4851], ["O", 0.3805, 0.8934, 0.3722], ["O", 0.3228, 0.3046, 0.8265], ["Si", 0.0614, 0.3693, 0.5958], ["O", 0.7691, 0.3316, 0.7432], ["Si", 0.6115, 0.9006, 0.5968], ["O", 0.2372, 0.6232, 0.7058], ["Al", 0.4467, 0.7553, 0.7764], ["O", 0.6224, 0.8737, 0.6553], ["O", 0.8736, 0.5592, 0.2962], ["O", 0.2248, 0.1435, 0.7428], ["Al", 0.0136, 0.2718, 0.4574], ["Si", 0.8399, 0.4403, 0.4359], ["O", 0.6872, 0.4527, 0.8172], ["O", 0.8562, 0.1147, 0.3108], ["Si", 0.0769, 0.9137, 0.3209], ["O", 0.2782, 0.1693, 0.5783], ["Al", 0.6392, 0.2307, 0.3606], ["O", 0.4563, 0.1693, 0.3512], ["O", 0.1356, 0.1459, 0.6549], ["O", 0.9307, 0.3948, 0.2476], ["O", 0.0509, 0.1694, 0.8256], ["O", 0.4814, 0.2027, 0.7782], ["O", 0.7481, 0.7382, 0.681], ["Al", 0.7103, 0.9967, 0.3474], ["Al", 0.9586, 0.0304, 0.3917], ["O", 0.036, 0.9187, 0.7005], ["O", 0.9507, 0.4512, 0.8102], ["O", 0.8025, 0.5066, 0.4814], ["O", 0.0335, 0.3877, 0.7353], ["O", 0.9381, 0.6775, 0.6647], ["O", 0.5492, 0.0036, 0.5947], ["Si", 0.258, 0.5763, 0.8516], ["O", 0.7089, 0.3538, 0.4034], ["O", 0.3265, 0.6234, 0.3722], ["O", 0.3182, 0.3943, 0.3637], ["Si", 0.9342, 0.1097, 0.7851], ["O", 0.1237, 0.3336, 0.2989], ["Al", 0.8724, 0.3136, 0.5233], ["Si", 0.5187, 0.8597, 0.2613], ["O", 0.2039, 0.5179, 0.2156], ["Si", 0.2316, 0.7511, 0.7282], ["O", 0.2033, 0.3737, 0.5917], ["Al", 0.3541, 0.6165, 0.2431], ["O", 0.331, 0.6032, 0.8005], ["O", 0.0209, 0.0151, 0.4456], ["O", 0.7889, 0.7312, 0.3157], ["O", 0.4643, 0.1186, 0.5315], ["O", 0.6696, 0.1036, 0.3729], ["O", 0.7511, 0.9793, 0.5691], ["Si", 0.5736, 0.4075, 0.6236], ["O", 0.9638, 0.5594, 0.4078], ["Si", 0.3707, 0.1566, 0.3004], ["O", 0.9444, 0.2091, 0.6004], ["O", 0.1813, 0.2037, 0.9029], ["O", 0.6906, 0.6801, 0.5129], ["Al", 0.251, 0.2695, 0.6178], ["H", 0.8913, 0.0899, 0.2834], ["H", 0.7137, 0.6653, 0.2227], ["H", 0.7859, 0.3292, 0.2025], ["H", 0.9165, 0.1714, 0.2032], ["H", 0.3668, 0.6951, 0.9193], ["H", 0.5209, 0.7665, 0.8579], ["H", 0.2629, 0.2397, 0.9235], ["H", 0.1018, 0.1645, 0.9249]]}, "definitions": "The barrier for holes is the channel's valence edge less the insulator's, and that for electrons is the insulator's conduction edge less the channel's. By our own rule, the glass's valence edge passes over one filled level for every 20 anions, which in oxides usually puts it 0.2 to 0.7 eV under the highest, and with nitrogen can put it further. Its conduction edge passes over up to as many empty levels that are spread over fewer than ten atoms.", "run_times": ["r²SCAN and HSE06 on the channel in our DFT code, 2 runs (3 to 12 atoms): 10 to 58 s each on 16 vCPUs (AMD EPYC).", "melt, quench and vibrations of the glass with PET-MAD, 6 runs (112 atoms): 2,626 to 3,510 s each on 4 vCPUs (AMD EPYC).", "r²SCAN relaxation of the glass in our DFT code, 6 runs (112 atoms): 91 to 248 s each on 16 vCPUs (AMD EPYC, Intel Xeon).", "levels of the glass in our DFT code, once with HSE06 and twice with dielectric-dependent PBE0, 6 runs (112 atoms): 170 to 353 s each on 16 vCPUs (AMD EPYC, Intel Xeon).", "melt and quench of the film with PET-MAD, 16 runs (152 atoms): 1,633 to 2,027 s each on 4 vCPUs (AMD EPYC).", "relaxation of the sheet on the film with PET-MAD and D3, 16 runs (188 atoms): 135 to 854 s each on 4 vCPUs (AMD EPYC, Intel Xeon).", "r²SCAN+rVV10 relaxation of the stack in our DFT code, 16 runs (188 atoms): 65 to 359 s each on 16 vCPUs (AMD EPYC, Intel Xeon)."]}